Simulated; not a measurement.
{"material": "amorphous SiO₂/largely crystalline HfO₂ with an oxide layer of 75% In and 25% Ge", "family": "dipole layers between amorphous silica and largely crystalline hafnia", "design": {"dopant": "Ge", "codopant": "In", "share": 75}, "added_cations_1e14_per_cm2": {"Ge": 1.81, "In": 5.44}, "method": "Learned potentials made this structure. NEP89 quenched the two films, and PET-MAD relaxed them, and then, with every mass set to 25 u, melted the middle of the stack at 5000 K, held it at 3200 K for 4.5 ps, cooled it to 1400 K in 9 ps and then to 100 K, and relaxed it. r²SCAN at 500 eV (PAW, Γ point, dipole correction) then relaxed it for up to 12 steps, towards 0.12 eV/Å. Atoms tagged 0 stayed where the potentials put them, and those tagged 2 moved as one body. The undoped stacks' and crystalline oxides' values were calculated beforehand in the DFT code, with the same PAW files. A threshold shift is the vacuum step of a blank, which is the same stack with a layer of HfO₂, less this stack's.", "check_against_measurements": "This method missed its check: for six elements, differences between mean shifts were 0.32 V off, where 0.25 was allowed and predicting no change gives 0.44. That supports a large change's direction, and not its size. The other quantities are unchecked. No measured shift was compared for Ge. No measured shift was compared for In.", "limits": "There is no silicon channel, gate metal or fixed charge, and the layer was put at the interface by hand. The potentials have no explicit long-range electrostatics. PET-MAD's energies favour large dipoles more than r²SCAN's do, so it probably exaggerates differences between layers. The slab's free faces can set its gap. The melt's height is fixed by an assumed volume for each oxide, which the added thickness mostly repeats.", "note": "This is one small glass. Its step scatters from glass to glass by 0.6 to 1.2 V, depending on the layer, so only the mean of many is a prediction. A state's shares are as the DFT code divides it among the atoms, and another division would give other shares.", "zero_of_the_shifts": "The blank only adds HfO₂ to HfO₂, which should shift nothing, yet its vacuum step lies 0.26 ± 0.05 V from that of the stack with no layer, for an unknown cause. So the zero of these shifts is unsure by about that much, and those from the blank were mostly more negative than the measured ones. This layer's mean shift is negative from the blank and positive from the stack with no layer, so the calculation doesn't show which way it moves a threshold.", "threshold_shift_of_all_cells_V": {"mean": -0.143, "standard_error": 0.076, "cells": 127, "mean_from_the_stack_with_no_layer": 0.118}, "r2SCAN": {"vacuum_step_hafnia_less_silica_eV": -2.031, "slab_gap_eV": 3.04, "highest_filled_state_shares": {"O": 0.95, "Si": 0.03, "Hf": 0.0, "In": 0.02, "Ge": 0.0}, "lowest_empty_state_shares": {"O": 0.56, "Si": 0.05, "Hf": 0.04, "In": 0.31, "Ge": 0.05}, "threshold_shift_V": 1.065, "largest_force_left_eV_per_angstrom": 0.072, "dopants": {"Ge": {"effective_coordination_number": 3.83, "oxygen_bond_angstrom": 1.761, "share_of_its_oxygens_on_Si": 0.38, "share_of_its_oxygens_on_Hf": 0.5}, "In": {"effective_coordination_number": 4.42, "oxygen_bond_angstrom": 2.098, "share_of_its_oxygens_on_Si": 0.58, "share_of_its_oxygens_on_Hf": 0.33}}, "Si_O_Si_bridges": 40, "oxygens_on_one_Si": 16, "O_O_bonds": 0}, "HSE06_on_that_structure": {"vacuum_step_hafnia_less_silica_eV": -2.182, "slab_gap_eV": 4.17}, "structure_from_the_learned_potentials": {"cell_angstrom": [10.5, 10.5, 29.0], "elements": "O Si Si Si O O O Si O O O O O O O Si O O Si Si O O Si O O Si O O Si O Si O Si O Si O O O Si O O O O O Si Si O O O Si O O O O Si O O Si O O O O O Si O Si O Si Si Si O O O O Hf O O O Hf Hf O Hf O Hf Hf O O Hf O O O O Hf O O O O Hf Hf O O O Hf O O Hf O O O O Hf O Hf Hf O O Hf Hf Hf O O O O O O O O O Hf O O Hf Hf Hf Hf O O O O Hf O O O O O O O O In O In O O O O In O O Ge In O In In O Ge", "tags": "000101011001010100111011011100010111100000010000100101010111101011000101121212111112222212121112122222221121222112121211212212111121221211222111111111111111111111111", "positions_angstrom": [[7.743, 0.365, 5.573], [9.655, 6.299, 8.192], [7.18, 1.645, 6.448], [8.813, 6.185, 11.28], [1.966, 5.513, 5.775], [2.611, 3.962, 9.591], [10.245, 7.582, 7.407], [2.212, 9.533, 10.324], [0.82, 10.311, 10.695], [6.762, 8.245, 5.378], [7.498, 1.3, 8.026], [9.441, 1.702, 10.114], [8.402, 5.485, 7.541], [6.338, 9.495, 12.783], [0.429, 5.288, 8.113], [6.09, 9.727, 14.398], [3.124, 0.401, 6.799], [3.268, 7.054, 7.537], [3.611, 7.775, 14.984], [2.569, 1.356, 14.859], [9.083, 4.672, 11.971], [9.973, 4.476, 5.821], [3.349, 6.601, 11.09], [4.338, 6.948, 12.263], [5.882, 6.712, 7.366], [8.39, 7.74, 15.184], [7.226, 6.395, 11.335], [7.035, 10.154, 10.187], [1.796, 0.036, 7.669], [5.55, 1.588, 6.249], [4.544, 6.226, 8.124], [2.291, 7.984, 10.968], [3.195, 3.532, 8.216], [9.303, 6.482, 9.738], [2.328, 3.691, 11.114], [4.657, 9.012, 14.761], [7.871, 6.592, 14.132], [1.057, 1.199, 8.564], [6.973, 10.341, 8.575], [4.412, 6.795, 5.239], [4.245, 4.676, 7.742], [9.366, 8.758, 5.387], [4.045, 2.17, 8.324], [3.76, 2.052, 15.664], [7.913, 9.271, 5.968], [8.308, 4.665, 6.144], [7.144, 5.593, 5.34], [2.264, 9.379, 8.715], [3.493, 2.802, 11.797], [2.872, 6.86, 5.96], [5.365, 10.351, 8.217], [4.25, 6.402, 9.735], [7.734, 9.245, 7.616], [3.324, 0.064, 10.901], [6.051, 6.814, 5.754], [1.066, 2.599, 11.089], [7.751, 3.126, 6.118], [6.74, 0.195, 11.727], [7.291, 8.915, 15.163], [9.04, 7.326, 19.491], [9.946, 8.27, 14.967], [1.903, 3.441, 7.204], [9.698, 7.197, 12.159], [0.908, 4.65, 6.681], [2.384, 5.295, 11.574], [3.822, 1.196, 11.97], [0.64, 10.018, 6.698], [0.274, 8.526, 6.207], [4.538, 0.976, 7.366], [0.466, 1.32, 10.077], [1.712, 7.989, 5.569], [5.415, 1.178, 11.803], [7.156, 5.602, 18.62], [2.316, 5.745, 21.94], [10.076, 2.213, 19.535], [10.289, 2.25, 21.733], [8.62, 9.371, 18.132], [2.317, 9.246, 21.943], [4.933, 2.419, 19.632], [5.296, 5.764, 19.615], [3.258, 4.69, 16.734], [10.294, 5.739, 19.648], [0.967, 7.576, 20.113], [3.782, 9.244, 23.34], [6.447, 0.501, 22.238], [7.562, 2.252, 21.941], [5.034, 5.75, 21.756], [6.447, 7.499, 22.238], [0.795, 2.446, 17.725], [5.077, 0.498, 23.713], [4.657, 6.409, 14.897], [7.892, 4.001, 23.757], [10.062, 9.234, 19.567], [6.235, 3.919, 20.162], [1.036, 3.882, 20.066], [7.559, 9.251, 21.943], [3.268, 9.568, 18.7], [3.782, 2.244, 23.34], [9.039, 2.249, 23.321], [10.331, 7.5, 23.688], [7.891, 0.502, 23.756], [10.288, 5.748, 21.733], [3.781, 5.744, 23.338], [5.034, 9.25, 21.757], [3.765, 7.279, 19.682], [10.05, 2.383, 15.88], [2.634, 7.494, 23.756], [0.86, 0.546, 19.918], [2.634, 3.994, 23.756], [5.078, 7.496, 23.713], [1.202, 0.494, 22.221], [6.222, 0.74, 14.909], [2.27, 7.691, 18.323], [1.202, 3.994, 22.218], [9.333, 2.828, 14.022], [2.634, 0.494, 23.761], [7.597, 3.824, 17.842], [9.039, 5.748, 23.32], [2.283, 3.9, 18.261], [3.233, 2.019, 18.652], [10.332, 3.996, 23.689], [6.149, 9.3, 18.134], [10.33, 0.499, 23.689], [5.078, 3.998, 23.714], [6.3, 7.56, 20.123], [5.035, 2.251, 21.757], [5.9, 0.511, 20.064], [2.372, 7.668, 14.006], [4.874, 9.066, 19.665], [3.88, 4.304, 19.419], [2.317, 2.243, 21.942], [7.439, 7.622, 18.206], [1.202, 7.495, 22.218], [9.038, 9.249, 23.321], [7.423, 0.465, 18.52], [7.561, 5.75, 21.941], [1.236, 5.78, 18.232], [8.346, 6.992, 16.601], [7.892, 7.499, 23.755], [6.447, 4.0, 22.239], [10.287, 9.249, 21.733], [9.134, 4.074, 19.279], [8.764, 1.955, 17.84], [8.782, 0.583, 19.994], [6.375, 4.111, 13.619], [8.817, 4.048, 16.258], [1.927, 0.036, 15.767], [6.008, 4.213, 16.356], [8.363, 4.6, 14.194], [6.261, 2.207, 18.122], [1.975, 0.486, 17.958], [0.817, 9.121, 17.991], [3.18, 0.854, 13.422], [9.68, 0.454, 15.849], [3.01, 7.71, 16.496], [0.815, 8.054, 12.818], [0.634, 10.033, 13.373], [1.279, 2.332, 14.867], [4.764, 5.488, 16.412], [9.12, 2.57, 11.931], [5.221, 6.609, 17.665], [5.555, 2.646, 14.876], [6.02, 6.124, 12.94], [7.925, 1.015, 12.361], [0.255, 9.895, 15.031]]}, "structure_after_r2SCAN": {"cell_angstrom": [10.5, 10.5, 29.0], "elements": "O Si Si Si O O O Si O O O O O O O Si O O Si Si O O Si O O Si O O Si O Si O Si O Si O O O Si O O O O O Si Si O O O Si O O O O Si O O Si O O O O O Si O Si O Si Si Si O O O O Hf O O O Hf Hf O Hf O Hf Hf O O Hf O O O O Hf O O O O Hf Hf O O O Hf O O Hf O O O O Hf O Hf Hf O O Hf Hf Hf O O O O O O O O O Hf O O Hf Hf Hf Hf O O O O Hf O O O O O O O O In O In O O O O In O O Ge In O In In O Ge", "tags": "000101011001010100111011011100010111100000010000100101010111101011000101121212111112222212121112122222221121222112121211212212111121221211222111111111111111111111111", "positions_angstrom": [[7.743, 0.365, 5.573], [9.655, 6.299, 8.192], [7.18, 1.645, 6.448], [8.976, 6.266, 11.308], [1.966, 5.513, 5.775], [2.591, 3.991, 9.576], [10.245, 7.582, 7.407], [2.293, 9.56, 10.32], [0.907, 10.337, 10.716], [6.762, 8.245, 5.378], [7.498, 1.3, 8.026], [9.517, 1.761, 10.119], [8.402, 5.485, 7.541], [6.527, 9.563, 12.814], [0.429, 5.288, 8.113], [6.371, 9.845, 14.428], [3.124, 0.401, 6.799], [3.268, 7.054, 7.537], [3.902, 7.915, 14.996], [2.836, 1.434, 14.832], [9.163, 4.731, 11.976], [9.973, 4.476, 5.821], [3.453, 6.607, 11.103], [4.467, 6.94, 12.255], [5.882, 6.712, 7.366], [8.674, 7.838, 15.15], [7.411, 6.602, 11.414], [7.116, 10.146, 10.177], [1.796, 0.036, 7.669], [5.55, 1.588, 6.249], [4.544, 6.226, 8.124], [2.416, 8.018, 10.989], [3.195, 3.532, 8.216], [9.362, 6.504, 9.74], [2.413, 3.704, 11.111], [4.936, 9.161, 14.832], [8.106, 6.688, 14.145], [1.057, 1.199, 8.564], [6.973, 10.341, 8.575], [4.412, 6.795, 5.239], [4.245, 4.676, 7.742], [9.366, 8.758, 5.387], [4.045, 2.17, 8.324], [4.012, 2.114, 15.682], [7.913, 9.271, 5.968], [8.308, 4.665, 6.144], [7.144, 5.593, 5.34], [2.264, 9.379, 8.715], [3.623, 2.815, 11.706], [2.872, 6.86, 5.96], [5.365, 10.351, 8.217], [4.311, 6.411, 9.732], [7.734, 9.245, 7.616], [3.42, 0.082, 10.885], [6.051, 6.814, 5.754], [1.158, 2.6, 11.129], [7.751, 3.126, 6.118], [6.887, 0.229, 11.706], [7.59, 9.028, 15.166], [9.439, 7.451, 19.446], [10.231, 8.373, 14.913], [1.903, 3.441, 7.204], [10.01, 7.167, 12.15], [0.908, 4.65, 6.681], [2.496, 5.298, 11.6], [3.979, 1.225, 11.914], [0.64, 10.018, 6.698], [0.274, 8.526, 6.207], [4.538, 0.976, 7.366], [0.532, 1.339, 10.097], [1.712, 7.989, 5.569], [5.563, 1.202, 11.72], [7.556, 5.733, 18.612], [2.709, 5.881, 21.906], [10.475, 2.35, 19.501], [10.682, 2.386, 21.699], [9.003, 9.5, 18.111], [2.71, 9.382, 21.909], [5.325, 2.553, 19.598], [5.696, 5.897, 19.58], [3.651, 4.814, 16.689], [10.675, 5.862, 19.616], [1.354, 7.709, 20.092], [4.176, 9.38, 23.306], [6.84, 0.638, 22.204], [7.956, 2.389, 21.907], [5.428, 5.887, 21.722], [6.84, 7.635, 22.204], [1.177, 2.581, 17.683], [5.471, 0.634, 23.679], [4.973, 6.563, 14.869], [8.286, 4.138, 23.723], [10.444, 9.365, 19.535], [6.632, 4.046, 20.129], [1.438, 4.015, 20.037], [7.953, 9.387, 21.909], [3.642, 9.706, 18.699], [4.176, 2.38, 23.306], [9.433, 2.386, 23.287], [10.725, 7.636, 23.654], [8.284, 0.638, 23.722], [10.681, 5.885, 21.699], [4.175, 5.881, 23.304], [5.428, 9.386, 21.723], [4.17, 7.409, 19.64], [10.353, 2.492, 15.839], [3.028, 7.63, 23.722], [1.258, 0.685, 19.885], [3.028, 4.131, 23.722], [5.471, 7.632, 23.679], [1.596, 0.631, 22.187], [6.521, 0.857, 14.94], [2.642, 7.818, 18.336], [1.596, 4.131, 22.184], [9.534, 2.886, 14.017], [3.027, 0.63, 23.727], [7.966, 3.963, 17.818], [9.433, 5.885, 23.286], [2.672, 4.032, 18.216], [3.612, 2.151, 18.657], [10.726, 4.132, 23.655], [6.531, 9.443, 18.104], [10.723, 0.635, 23.655], [5.471, 4.134, 23.68], [6.693, 7.703, 20.089], [5.429, 2.388, 21.723], [6.304, 0.648, 20.034], [2.63, 7.843, 14.062], [5.267, 9.211, 19.629], [4.292, 4.442, 19.342], [2.71, 2.379, 21.908], [7.82, 7.757, 18.169], [1.595, 7.632, 22.184], [9.432, 9.385, 23.287], [7.816, 0.6, 18.482], [7.955, 5.886, 21.907], [1.63, 5.906, 18.221], [8.708, 7.104, 16.574], [8.286, 7.635, 23.721], [6.84, 4.136, 22.205], [10.681, 9.385, 21.699], [9.53, 4.206, 19.248], [9.143, 2.106, 17.806], [9.176, 0.724, 19.955], [6.579, 4.205, 13.635], [9.177, 4.196, 16.232], [2.209, 0.126, 15.746], [6.367, 4.35, 16.355], [8.583, 4.692, 14.185], [6.63, 2.333, 18.08], [2.374, 0.622, 17.915], [1.194, 9.253, 17.971], [3.449, 0.921, 13.416], [9.976, 0.561, 15.846], [3.369, 7.783, 16.522], [1.046, 8.144, 12.852], [0.901, 10.143, 13.358], [1.559, 2.426, 14.804], [5.142, 5.647, 16.386], [9.239, 2.636, 11.935], [5.641, 6.766, 17.625], [5.801, 2.745, 14.912], [6.196, 6.228, 12.963], [8.067, 1.06, 12.337], [0.543, 10.003, 15.02]]}, "run_times": ["melt and quench of 2 cells with the learned potential PET-MAD, 64 runs (165 atoms): 2,403 to 6,592 s each on 4 vCPUs (AMD EPYC, Intel Xeon).", "r²SCAN relaxation, 128 runs (165 atoms): 144 to 1,420 s each on 16 vCPUs (AMD EPYC, Intel Xeon).", "HSE06 single point, 4 runs (165 atoms): 436 to 690 s each on 16 vCPUs (AMD EPYC, Intel Xeon)."]}